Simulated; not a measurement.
{"formula": "NdCuS2", "space_group": "P2_1/c", "property": "effective masses", "method": {"name": "r²SCAN without spin–orbit coupling or phonons, as the bare bands' conductivity masses, averaged over each edge's carriers at 300 K", "program": "Our DFT code and BoltzTraP2 26.3.1", "known_error": "We have no test with 4f electrons in the core, and in our tests against HSE06 with spin–orbit coupling, r²SCAN's mean masses were 8% off for the electrons of 12 semiconductors and 13% off for the holes of nine, which were mostly too light."}, "notes": ["A carrier's mass is the harmonic mean over directions.", "The distance to the next band is the least at one k-point, among the states within 0.1 eV of the edge.", "Real 4f levels, which are left out, can lie within the gap, and then take the place of a band edge.", "The remaining notes are on the crystal's structure and ground state.", "Nd is calculated as trivalent, with its 4f electrons held in the core, so their moment and levels are left out. Its PAW file is pslibrary's, regenerated with an added f projector that was set by agreement with VASP.", "r²SCAN puts Cu's and Ag's filled d levels too high, so such a compound's gap is typically 0.6 to 1.1 eV too narrow, and can close."], "caution": "The crystal's structure or ground state is in some doubt; see the notes after the results.", "values": {"electron_mass_mₑ": 0.48, "electron_masses_by_direction_mₑ": {"along b": 0.37, "at 19° from [101]": 0.38, "at 20° from a": 1.2}, "electron_density_of_states_mass_mₑ": 0.52, "effective_density_of_conduction_states_at_300_K_per_cm3": 9.3e+18, "conduction_bottom_at": "Γ", "distance_to_the_next_conduction_band_eV": 0.86, "hole_mass_mₑ": 0.72, "hole_masses_by_direction_mₑ": {"at 8° from [101]": 0.36, "at 11° from [10−1]": 1.2, "along b": 1.6}, "hole_density_of_states_mass_mₑ": 0.93, "effective_density_of_valence_states_at_300_K_per_cm3": 2.3e+19, "valence_top_at": "Γ", "distance_to_the_next_valence_band_eV": 0.0}, "structure": {"cell": {"a": 6.522, "b": 7.19, "c": 6.863, "beta": 97.74}, "sites": [["Nd", "4e", 0.191, 0.0514, 0.3013], ["Cu", "4e", 0.4232, 0.6594, 0.4465], ["S", "4e", 0.0861, 0.7256, 0.4983], ["S", "4e", 0.4128, 0.1154, 0.7239]], "relaxed_in": "r²SCAN", "starting_structure": "a measured one from the Crystallography Open Database"}, "ground_state": {"method": "r²SCAN", "program": "our DFT code", "energy_above_hull_meV_per_atom": 0, "magnetic_order_without_4f_moments": "none"}, "notes_on_the_results": {"notes": ["The remaining notes are on the crystal's structure and ground state.", "Learned potentials relaxed some other structures of this formula and put them higher, and DFT didn't calculate them, so one may still be lower."]}, "run_times": {"this_property": ["Our DFT code, r²SCAN single point with band energies, 6 runs (16 atoms, 36 k-points): from 10 s (bands at 55 k-points) to 25 s (bands at 259 k-points) on 16 vCPUs (AMD EPYC), summing to 2.0 min.", "BoltzTraP2, band interpolation and Boltzmann transport (16 atoms, 6 bands, 777 irreducible k-points): 41 s on 4 vCPUs (AMD EPYC).", "Together these used 35 vCPU-minutes."]}}